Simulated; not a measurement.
{"formula": "Sc3NiSi3", "space_group": "Pnma", "property": "relaxed structure and formation energy", "method": {"name": "r²SCAN", "program": "dft", "known_error": "On alloys and other crystals with few anions or none in our tests, it missed measured formation enthalpies by 0.05 eV per atom and volumes by 1.5% on average. Its competing phases and elements may have used any of our builds. Put on one zero, their energies agreed within 0.13 meV per atom in nine of ten, but about one magnetic run in fifty ended in another state."}, "notes": ["A learned potential took the relaxation's first steps, and DFT finished it. No distortion of lower symmetry was looked for, except any that an order of spins or orbitals brings, so the crystal may be unstable against one.", "The hull is built from a list of measured and predicted phases of these elements, in the same method. Most of those were relaxed by a learned potential and then loosely by DFT, which in a few left the potential's cell as it was.", "In our tests the cohesive energies of 22 transition metals missed by 0.4 eV per atom on average, and a compound carries its elements' errors in proportion.", "The states at the Fermi level are averaged over about 0.1 eV.", "A label such as Sc1 counts that element's sites, in the structure's order.", "The formation energy is relative to hcp Sc (ferromagnetic in r²SCAN, unlike the real metal; the moments lower that metal by about 40 meV per Sc atom), ferromagnetic fcc Ni and diamond Si."], "caution": "Some of these results are doubtful; see the notes after them.", "values": {"formation_energy_eV_per_atom": -0.871, "energy_above_hull_meV_per_atom": 19, "cohesive_energy_eV_per_atom": 5.26, "band_gap_eV": 0.0, "states_at_fermi_level_per_eV_per_atom": 0.51, "unenhanced_sommerfeld_coefficient_mJ_per_K2_per_mol_of_atoms": 1.2, "density_g_per_cm3": 3.99, "volume_Å3_per_atom": 16.52, "magnetic_order": "ferromagnetic", "kind_of_order_is_decided_in_this_method": false, "net_moment_μB_per_formula_unit": 0.26, "dimensions_of_bonding": 3, "is_polar": false, "nearest_neighbours_Å": {"Ni–Si": 2.31, "Si–Si": 2.43, "Sc–Si": 2.68}, "neighbours": {"Sc1": "7 Si at 2.68 to 2.88 Å, 3 Ni (1 at 2.93 and 2 at 3.12 Å) and 5 Sc at 3.11 to 3.41 Å", "Sc2": "6 Si at 2.72 to 2.84 Å, 7 Sc at 3.11 to 3.53 Å and 2 Ni at 3.29 Å", "Sc3": "6 Si (2 at 2.71, 2 at 2.73 and 2 at 2.91 Å), 3 Ni (2 at 3.01 and 1 at 3.09 Å) and 6 Sc at 3.23 to 3.53 Å [1 more Si at 3.45 Å]", "Ni": "4 Si (1 at 2.31, 2 at 2.33 and 1 at 2.46 Å) and 6 Sc at 2.93 to 3.12 Å", "Si1": "1 Si at 2.43 Å, 1 Ni at 2.46 Å and 7 Sc (2 at 2.71, 4 at 2.83 and 1 at 2.84 Å)", "Si2": "2 Ni at 2.33 Å, 1 Si at 2.43 Å and 6 Sc at 2.68 to 2.91 Å", "Si3": "1 Ni at 2.31 Å, 2 Si at 2.43 Å and 6 Sc (2 at 2.72, 2 at 2.73 and 2 at 2.84 Å)"}, "shortest_distances_of_other_pairs_Å": {"Ni–Ni": 3.98}, "lowest_mixture_of_other_formulas": [{"formula": "Sc3Ni2Si3", "space_group": "Cmcm", "share_of_atoms": 0.571, "formation_energy_eV_per_atom": -0.904, "structure_is_from": "the Materials Project"}, {"formula": "ScSi", "space_group": "Cmcm", "share_of_atoms": 0.429, "formation_energy_eV_per_atom": -0.87, "structure_is_from": "the Materials Project"}], "energy_above_that_mixture_meV_per_atom": 18}, "structure": {"cell": {"a": 11.638, "b": 3.984, "c": 9.977}, "sites": [["Sc", "4c", 0.0268, 0.25, 0.1192], ["Sc", "4c", 0.0977, 0.25, 0.42], ["Sc", "4c", 0.3021, 0.25, 0.1608], ["Ni", "4c", 0.1794, 0.25, 0.8859], ["Si", "4c", 0.0429, 0.25, 0.6973], ["Si", "4c", 0.3228, 0.25, 0.5061], ["Si", "4c", 0.3393, 0.25, 0.7492]], "relaxed_in": "r²SCAN", "before_relaxation": {"source": "a guess, made by putting other elements into another crystal's structure, and relaxing or resizing it with learned potentials", "space_group": "Pnma", "cell": {"a": 11.635, "b": 3.994, "c": 10.029}, "sites": [["Sc", "4c", 0.0281, 0.25, 0.1177], ["Sc", "4c", 0.096, 0.25, 0.4201], ["Sc", "4c", 0.3034, 0.25, 0.1619], ["Ni", "4c", 0.1776, 0.25, 0.8861], ["Si", "4c", 0.0425, 0.25, 0.6998], ["Si", "4c", 0.3213, 0.25, 0.5067], ["Si", "4c", 0.339, 0.25, 0.7498]]}}, "notes_on_the_results": {"notes": ["The crystal lies 19 meV per atom above another structure of this formula, one from the Materials Project in space group C2/m. That structure has a formation energy of −0.890 eV per atom and 16.7 Å³ per atom, and is listed with 14 atoms in its primitive cell. On its own mesh of k-points, that structure's gap is zero in r²SCAN. The Materials Project or the COD lists a sample in that space group.", "The relaxed crystal is itself among the listed phases, one built by analogy with a form of Sc₃PtSi₃.", "The magnetic order is undecided, since the lowest states are too close to rank with confidence. DFT often gives a metal weak moments that the real one lacks, so this one's may not be real."]}, "run_times": {"relaxation_and_ground_state": ["The learned potential PET-OMat, first guess at the structure, which DFT may not use (28 atoms): 8 s on 4 vCPUs (Intel Xeon).", "r²SCAN single point (28 atoms, 20 k-points, spin-polarised): 74 s on 4 vCPUs (Intel Xeon).", "r²SCAN single point, 13 runs: from 16 s (28 atoms, 84 k-points, light settings) to 3.3 min (56 atoms, 54 k-points, spin-polarised, light settings) on 16 vCPUs, summing to 18 min.", "r²SCAN relaxation, 2 runs (28 atoms, 84 k-points): 38 s (5 steps) and 2.7 min (spin-polarised, 4 steps) on 16 vCPUs (Intel Xeon).", "r²SCAN single point with band energies (28 atoms, 216 k-points, bands at 117 k-points, spin-polarised): 2.1 min on 16 vCPUs (Intel Xeon).", "Together these used 6.3 vCPU-hours."]}}